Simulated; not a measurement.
{"formula": "Y2IrAg", "space_group": "Fm-3m", "property": "orbital make-up of the electronic states", "method": {"name": "r²SCAN, with Löwdin's projections of the states", "program": "our DFT code", "known_error": "In our tests on 61 crystals, our DFT code and VASP agreed within 0.05 eV on a centre and 1 point on a share nine times in ten, but another choice of orbitals often changes a share by 10 to 60% of itself, and typically moves a centre by 0.1 eV, or by 0.3 for an early metal's d and 0.7 for a metal's p."}, "notes": ["Our DFT code projects the states on free atoms' orbitals, made orthogonal by Löwdin's method, and our own script averages over energy, so counts and shares are approximate.", "A shell's centre is the mean energy of the middle 80% of its filled states, over all its element's atoms, and its marks are the means around their 10% and 90% points. Its count includes its share of the bonds, so a formally empty shell has one too.", "Energies are from the Fermi level, and states are counted down to −12 eV, or −17 for Y 4d. A shell may have gaps between its marks, so its centre is a mean and needn't be a level. Weight in a distant band can pull a mark far out, and the centre too.", "Densities of states are of both spins, and are converged to about 5%, except beside narrow peaks and in dips. Those at the Fermi level are averaged over about 0.1 eV, so beside a steep edge they take in its tail.", "The rest of the states lies in shells that aren't named, such as most elements' outer s, or in no orbital, as between the atoms. Most metals' empty p shells aren't projected on, so their neighbours' counts and shares take in part of that weight.", "The d shell of Y is wide enough to take in part of the neighbours' states, so its weight in the filled states and at the Fermi level can be too high.", "These states are calculated without spin–orbit coupling, which would split Ir 5d."], "structure": {"cell": {"a": 7.007}, "sites": [["Y", "8c", 0.25, 0.25, 0.25], ["Ir", "4a", 0, 0, 0], ["Ag", "4b", 0.5, 0.5, 0.5]], "relaxed_in": "r²SCAN", "starting_structure": "a calculated one from the Open Quantum Materials Database"}, "values": {"filled_shells": {"Y 4d": {"electrons_per_atom": 2.1, "centre_eV": -2.41, "lower_mark_eV": -5.0, "upper_mark_eV": -0.3}, "Ir 5d": {"electrons_per_atom": 8.1, "centre_eV": -2.44, "lower_mark_eV": -3.2, "upper_mark_eV": -1.7}, "Ag 4d": {"electrons_per_atom": 9.7, "centre_eV": -5.55, "lower_mark_eV": -5.8, "upper_mark_eV": -4.9}}, "states_at_the_fermi_level_per_eV_per_atom": 0.56, "mean_states_per_eV_per_atom_in_ranges_from_the_fermi_level": {"−1.5 to 0 eV": 0.4, "−0.3 to 0 eV": 0.62, "0 to 0.3 eV": 0.53, "0 to 1.5 eV": 0.67}, "shares_at_the_fermi_level_percent": {"Y 4d": 52, "Ir 5d": 18, "Ag 4d": 3, "the rest": 27}, "states_at_the_fermi_level_per_eV_per_atom_of_its_element": {"Y 4d": 0.58, "Ir 5d": 0.4, "Ag 4d": 0.065}}, "ground_state": {"method": "r²SCAN", "program": "our DFT code", "energy_above_hull_meV_per_atom": 15, "magnetic_order": "none"}, "notes_on_the_results": {"notes": ["Within 1.5 eV of the Fermi level the density of states, per eV and atom and averaged over about 0.1 eV, is highest (1.02) at +1.25 eV. Within 1.5 eV of the Fermi level it is lowest (0.095) at −1.10 eV."]}, "run_times": {"this_property": ["Our DFT code, r²SCAN single point with density of states (4 atoms, 9×9×9 k-mesh, 16×16×16 k-mesh for the density of states): 12 s on 4 vCPUs (AMD EPYC)."]}}